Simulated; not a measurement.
{"pair": "F–S", "atomic_numbers": [9, 16], "series": ["Short-range repulsion between F and another atom", "Short-range repulsion between S and another atom"], "about": "The energy of two neutral atoms as they're pushed together, over that of the separate atoms in the same method. It sets how an ion scatters and slows in plasma etching, sputtering and implantation. Each value is that of the lowest electronic state found with the nuclei at rest. A real collision can be too fast to stay in that state, and can eject electrons, and in a solid the neighbours change the last few eV.", "method": "All-electron calculations in PySCF, spin-unrestricted, with scalar relativity (spin-free X2C), Gaussian nuclei, density fitting and no spin–orbit coupling. The basis is Dyall's uncontracted all-electron triple-zeta one, to which we added even-tempered diffuse functions, and d and f functions in its gaps. It has no counterpoise correction. Of the functionals, r²SCAN is the main one, and only ωB97M-V has a term for dispersion.", "search": "At each distance r²SCAN searched the spins and the numbers of filled σ, π, δ and φ orbitals, in the like double-zeta basis, with real orbitals and the symmetry C2v. It moved one electron at a time, tried the neighbouring distances' configurations and orbitals, and tried opposite spins on the two atoms. The other methods ranked up to twelve of its configurations within 2 eV of its lowest, in that basis. Its own lowest few and each of theirs were then run in the triple-zeta basis, where each method gives its lowest. They all start from r²SCAN's orbitals, so they can miss a state that it puts higher or lacks, as where Hartree–Fock would part the two spins further, or slide into another of the same symmetry. No solution's stability was tested, so one may be a saddle point, and too high. For each free atom, up to eight within 2 eV were run in every method. A d-block atom was also run from every high-spin filling of its s and d orbitals, and of their hybrids. Under about 100 eV, Hartree–Fock then made a like search of its own for the pair, and gives the lower of its two results. MP2 and CCSD(T) weren't run on that search's states.", "correlated_methods": "CCSD(T) is unrestricted MP2 in the triple-zeta basis, plus the difference between CCSD(T) and MP2 in the double-zeta one, without its highest empty orbitals. For the pair it's the lowest over the configurations that are lowest in r²SCAN, ωB97M-V or MP2. A run with an amplitude over 0.6 has broken down, and isn't counted, for the pair or for an atom. CCSD(T) also needs the same Hartree–Fock determinant in both bases. So under 100 eV it isn't given where a jump in the difference between their MP2 correlation energies suggests otherwise, as at about 0.2% of points. MP2 and CCSD(T) correlate all 25 electrons.", "formulas": "ZBL, Kr–C and Molière aren't calculations of this pair. They're the general screened Coulomb formulas that simulators of sputtering and implantation use, with the last two on Firsov's screening length, as in SDTrimSP's manual (Mutzke et al., report IPP 2019-02).", "numerical_checks": "A sample of 89 pairs was searched again, about twice as widely. Atoms with open d shells are the hardest to search, and there is one such atom in 39 of those pairs, and two in 14. Of the sample's 1845 distances, the second search was over 0.05 eV lower at 5 (at worst by 0.08 eV, for Mg–La at 2.2 Å, or 4% of its energy of 2.11 eV), and the first at 4 (at worst by 0.12 eV, for Br–Zr at 2 Å, or 7.1% of its energy of -1.67 eV). At 24 test geometries of 12 pairs, a much finer grid, exact integrals on the same density, and dropping fewer nearly dependent functions each moved r²SCAN's repulsion by at most 0.004 eV, and at most 0.7%.", "lab_check": "This sort of pair hasn't been checked against measurements, which we have only for pairs of noble gases. Pairs of noble gases missed our check against 26 curves of 14 pairs, which were fitted to the scattering of fast beams between 1954 and 1974, and mostly come from one review (Leonas, Sov. Phys. Usp. 15, 266 (1973)). At the middles of those curves, from 0.4 to 78 eV, r²SCAN's closest approach is off by a mean 5.4% (the mark was 5%, the signed mean is +3.7% and the worst 13%), CCSD(T)'s by 5.4% and the ZBL formula's by 9.7%. In its changes between pairs, of a mean 0.61 Å, r²SCAN is off by 21% (the mark was a third), with the right sign in 219 of the 222 over 0.1 Å.", "free_atoms_in_r²SCAN": {"F": {"spin": 1, "highest_filled_level_eV": -10.77}, "S": {"spin": 2, "highest_filled_level_eV": -6.39}}, "energies_eV": [{"distance_Å": 0.1, "r²SCAN": 10714.0, "LDA": 10702.9, "PBE0": 10713.1, "ωB97M-V": 10716.1, "Hartree–Fock": 10724.4, "MP2": 10714.6, "CCSD(T)": 10716.2, "ZBL": 10294.2, "Kr–C": 10715.2, "Molière": 10227.6}, {"distance_Å": 0.125, "r²SCAN": 7523.5, "LDA": 7511.9, "PBE0": 7522.4, "ωB97M-V": 7525.1, "Hartree–Fock": 7533.3, "MP2": 7524.1, "CCSD(T)": 7525.6, "ZBL": 7170.3, "Kr–C": 7490.3, "Molière": 7163.7}, {"distance_Å": 0.15, "r²SCAN": 5559.3, "LDA": 5547.7, "PBE0": 5558.2, "ωB97M-V": 5560.8, "Hartree–Fock": 5568.9, "MP2": 5560.4, "CCSD(T)": 5561.8, "ZBL": 5241.7, "Kr–C": 5501.9, "Molière": 5269.5}, {"distance_Å": 0.2, "r²SCAN": 3308.7, "LDA": 3298.8, "PBE0": 3308.0, "ωB97M-V": 3310.3, "Hartree–Fock": 3317.0, "MP2": 3310.4, "CCSD(T)": 3311.4, "ZBL": 3075.4, "Kr–C": 3272.8, "Molière": 3146.0}, {"distance_Å": 0.25, "r²SCAN": 2091.4, "LDA": 2083.3, "PBE0": 2090.6, "ωB97M-V": 2092.5, "Hartree–Fock": 2097.1, "MP2": 2092.1, "CCSD(T)": 2092.8, "ZBL": 1956.2, "Kr–C": 2119.4, "Molière": 2054.0}, {"distance_Å": 0.3, "r²SCAN": 1381.6, "LDA": 1374.7, "PBE0": 1380.8, "ωB97M-V": 1382.3, "Hartree–Fock": 1385.6, "MP2": 1381.6, "CCSD(T)": 1382.2, "ZBL": 1313.0, "Kr–C": 1450.5, "Molière": 1426.2}, {"distance_Å": 0.35, "r²SCAN": 952.1, "LDA": 945.9, "PBE0": 951.3, "ωB97M-V": 952.5, "Hartree–Fock": 955.2, "MP2": 951.8, "CCSD(T)": 952.3, "ZBL": 916.6, "Kr–C": 1031.9, "Molière": 1035.7}, {"distance_Å": 0.4, "r²SCAN": 683.4, "LDA": 677.7, "PBE0": 682.7, "ωB97M-V": 683.7, "Hartree–Fock": 686.1, "MP2": 683.2, "CCSD(T)": 683.5, "ZBL": 659.7, "Kr–C": 755.6, "Molière": 777.8}, {"distance_Å": 0.45, "r²SCAN": 509.5, "LDA": 504.2, "PBE0": 508.9, "ωB97M-V": 509.7, "Hartree–Fock": 512.2, "MP2": 509.4, "CCSD(T)": 509.8, "ZBL": 486.7, "Kr–C": 565.9, "Molière": 599.2}, {"distance_Å": 0.5, "r²SCAN": 392.3, "LDA": 387.5, "PBE0": 391.9, "ωB97M-V": 392.6, "Hartree–Fock": 395.4, "MP2": 392.7, "CCSD(T)": 392.9, "ZBL": 366.5, "Kr–C": 431.6, "Molière": 470.8}, {"distance_Å": 0.6, "r²SCAN": 237.7, "LDA": 234.1, "PBE0": 237.4, "ωB97M-V": 237.9, "Hartree–Fock": 240.9, "MP2": 237.8, "CCSD(T)": 238.1, "ZBL": 218.3, "Kr–C": 262.3, "Molière": 303.4}, {"distance_Å": 0.7, "r²SCAN": 132.4, "LDA": 129.7, "PBE0": 132.2, "ωB97M-V": 132.5, "Hartree–Fock": 134.3, "MP2": 132.3, "CCSD(T)": 132.5, "ZBL": 136.8, "Kr–C": 166.9, "Molière": 203.4}, {"distance_Å": 0.8, "r²SCAN": 71.55, "LDA": 69.39, "PBE0": 71.42, "ωB97M-V": 71.63, "Hartree–Fock": 73.13, "MP2": 71.4, "CCSD(T)": 71.64, "ZBL": 89.05, "Kr–C": 110.1, "Molière": 140.0}, {"distance_Å": 0.9, "r²SCAN": 37.59, "LDA": 35.74, "PBE0": 37.53, "ωB97M-V": 37.65, "Hartree–Fock": 39.1, "MP2": 37.46, "CCSD(T)": 37.7, "ZBL": 59.7, "Kr–C": 74.75, "Molière": 98.15}, {"distance_Å": 1.0, "r²SCAN": 18.62, "LDA": 16.94, "PBE0": 18.58, "ωB97M-V": 18.65, "Hartree–Fock": 20.17, "MP2": 18.52, "CCSD(T)": 18.75, "ZBL": 40.96, "Kr–C": 51.95, "Molière": 69.78}, {"distance_Å": 1.1, "r²SCAN": 7.983, "LDA": 6.416, "PBE0": 7.963, "ωB97M-V": 7.983, "Hartree–Fock": 9.617, "MP2": 7.902, "CCSD(T)": 8.141, "ZBL": 28.65, "Kr–C": 36.79, "Molière": 50.15}, {"distance_Å": 1.2, "r²SCAN": 2.059, "LDA": 0.56, "PBE0": 2.048, "ωB97M-V": 2.027, "Hartree–Fock": 3.794, "MP2": 1.989, "CCSD(T)": 2.229, "ZBL": 20.37, "Kr–C": 26.47, "Molière": 36.36}, {"distance_Å": 1.3, "r²SCAN": -1.169, "LDA": -2.618, "PBE0": -1.165, "ωB97M-V": -1.221, "Hartree–Fock": 0.683, "MP2": -1.225, "CCSD(T)": -0.986, "ZBL": 14.69, "Kr–C": 19.28, "Molière": 26.55}, {"distance_Å": 1.4, "r²SCAN": -2.83, "LDA": -4.24, "PBE0": -2.802, "ωB97M-V": -2.887, "Hartree–Fock": -0.851, "MP2": -2.868, "CCSD(T)": -2.634, "ZBL": 10.73, "Kr–C": 14.2, "Molière": 19.5}], "closest_approach": {"about": "The turning point of a head-on collision with that energy in the centre-of-mass frame, by interpolating each method's energies.", "values": [{"energy_eV": 1, "distance_Å": {"r²SCAN": 1.226, "LDA": 1.19, "PBE0": 1.226, "ωB97M-V": 1.225, "Hartree–Fock": 1.286, "MP2": 1.225, "CCSD(T)": 1.231, "ZBL": 2.292, "Kr–C": 2.361, "Molière": 2.432}, "formulas'_errors_in_%_of_r²SCAN's_distance": {"ZBL": 86.9, "Kr–C": 92.5, "Molière": 98.3}, "of_the_methods_but_Hartree–Fock": {"spread_in_%_of_r²SCAN's_distance": 3.4, "against_ZBL": "all stop the atoms closer together"}}, {"energy_eV": 3, "distance_Å": {"r²SCAN": 1.179, "LDA": 1.151, "PBE0": 1.179, "ωB97M-V": 1.179, "Hartree–Fock": 1.22, "MP2": 1.178, "CCSD(T)": 1.183, "ZBL": 1.847, "Kr–C": 1.947, "Molière": 2.038}, "formulas'_errors_in_%_of_r²SCAN's_distance": {"ZBL": 56.6, "Kr–C": 65.1, "Molière": 72.8}, "of_the_methods_but_Hartree–Fock": {"spread_in_%_of_r²SCAN's_distance": 2.7, "against_ZBL": "all stop the atoms closer together"}}, {"energy_eV": 10, "distance_Å": {"r²SCAN": 1.076, "LDA": 1.059, "PBE0": 1.076, "ωB97M-V": 1.076, "Hartree–Fock": 1.095, "MP2": 1.075, "CCSD(T)": 1.078, "ZBL": 1.423, "Kr–C": 1.518, "Molière": 1.622}, "formulas'_errors_in_%_of_r²SCAN's_distance": {"ZBL": 32.3, "Kr–C": 41.1, "Molière": 50.8}, "of_the_methods_but_Hartree–Fock": {"spread_in_%_of_r²SCAN's_distance": 1.7, "against_ZBL": "all stop the atoms closer together"}}, {"energy_eV": 30, "distance_Å": {"r²SCAN": 0.933, "LDA": 0.925, "PBE0": 0.933, "ωB97M-V": 0.934, "Hartree–Fock": 0.941, "MP2": 0.933, "CCSD(T)": 0.934, "ZBL": 1.087, "Kr–C": 1.161, "Molière": 1.261}, "formulas'_errors_in_%_of_r²SCAN's_distance": {"ZBL": 16.4, "Kr–C": 24.4, "Molière": 35.1}, "of_the_methods_but_Hartree–Fock": {"spread_in_%_of_r²SCAN's_distance": 1.0, "against_ZBL": "all stop the atoms closer together"}}, {"energy_eV": 100, "distance_Å": {"r²SCAN": 0.746, "LDA": 0.742, "PBE0": 0.746, "ωB97M-V": 0.746, "Hartree–Fock": 0.749, "MP2": 0.746, "CCSD(T)": 0.746, "ZBL": 0.772, "Kr–C": 0.824, "Molière": 0.895}, "formulas'_errors_in_%_of_r²SCAN's_distance": {"ZBL": 3.5, "Kr–C": 10.5, "Molière": 19.9}, "of_the_methods_but_Hartree–Fock": {"spread_in_%_of_r²SCAN's_distance": 0.5, "against_ZBL": "all stop the atoms closer together"}}, {"energy_eV": 300, "distance_Å": {"r²SCAN": 0.554, "LDA": 0.551, "PBE0": 0.554, "ωB97M-V": 0.554, "Hartree–Fock": 0.556, "MP2": 0.554, "CCSD(T)": 0.555, "ZBL": 0.537, "Kr–C": 0.572, "Molière": 0.603}, "formulas'_errors_in_%_of_r²SCAN's_distance": {"ZBL": -3.0, "Kr–C": 3.2, "Molière": 8.8}, "of_the_methods_but_Hartree–Fock": {"spread_in_%_of_r²SCAN's_distance": 0.6, "against_ZBL": "all stop the atoms farther apart"}}, {"energy_eV": 1000, "distance_Å": {"r²SCAN": 0.3431, "LDA": 0.3422, "PBE0": 0.3429, "ωB97M-V": 0.3431, "Hartree–Fock": 0.3435, "MP2": 0.343, "CCSD(T)": 0.3431, "ZBL": 0.3374, "Kr–C": 0.3549, "Molière": 0.3559}, "formulas'_errors_in_%_of_r²SCAN's_distance": {"ZBL": -1.6, "Kr–C": 3.4, "Molière": 3.7}, "of_the_methods_but_Hartree–Fock": {"spread_in_%_of_r²SCAN's_distance": 0.3, "against_ZBL": "all stop the atoms farther apart"}}, {"energy_eV": 3000, "distance_Å": {"r²SCAN": 0.2103, "LDA": 0.2099, "PBE0": 0.2102, "ωB97M-V": 0.2103, "Hartree–Fock": 0.2105, "MP2": 0.2103, "CCSD(T)": 0.2103, "ZBL": 0.2026, "Kr–C": 0.2094, "Molière": 0.2052}, "formulas'_errors_in_%_of_r²SCAN's_distance": {"ZBL": -3.7, "Kr–C": -0.4, "Molière": -2.4}, "of_the_methods_but_Hartree–Fock": {"spread_in_%_of_r²SCAN's_distance": 0.2, "against_ZBL": "all stop the atoms farther apart"}}]}, "momentum_transfer_cross_section": {"about": "The classical scattering integral of 1 − cos θ over the impact area, at that energy in the centre-of-mass frame, by our own quadrature. A calculated curve counts only where it's positive, so the pair's attraction is left out. The nuclear stopping is the energy that the moving atom loses to one at rest, integrated over the impact area, and so is that area times half its loss in a head-on collision. It's for the elements' mean masses, and leaves out electronic stopping.", "values": [{"energy_eV": 100, "area_Å²": {"r²SCAN": 2.05, "LDA": 2.02, "PBE0": 2.05, "ωB97M-V": 2.05, "Hartree–Fock": 2.06, "MP2": 2.05, "CCSD(T)": 2.05, "ZBL": 2.35, "Kr–C": 2.68, "Molière": 3.18}, "formulas'_errors_in_%_of_r²SCAN's_area": {"ZBL": 14.6, "Kr–C": 30.9, "Molière": 55.3}, "nuclear_stopping": {"F on S": {"energy_in_the_laboratory_eV": 159, "eV_Å²": {"r²SCAN": 152.0, "ZBL": 175.0}}, "S on F": {"energy_in_the_laboratory_eV": 269, "eV_Å²": {"r²SCAN": 257.0, "ZBL": 295.0}}}}, {"energy_eV": 300, "area_Å²": {"r²SCAN": 1.23, "LDA": 1.22, "PBE0": 1.23, "ωB97M-V": 1.23, "Hartree–Fock": 1.24, "MP2": 1.23, "CCSD(T)": 1.23, "ZBL": 1.19, "Kr–C": 1.35, "Molière": 1.55}, "formulas'_errors_in_%_of_r²SCAN's_area": {"ZBL": -3.6, "Kr–C": 9.7, "Molière": 26.2}, "nuclear_stopping": {"F on S": {"energy_in_the_laboratory_eV": 478, "eV_Å²": {"r²SCAN": 275.0, "ZBL": 265.0}}, "S on F": {"energy_in_the_laboratory_eV": 806, "eV_Å²": {"r²SCAN": 464.0, "ZBL": 448.0}}}}, {"energy_eV": 1000, "area_Å²": {"r²SCAN": 0.526, "LDA": 0.522, "PBE0": 0.525, "ωB97M-V": 0.526, "Hartree–Fock": 0.528, "MP2": 0.526, "CCSD(T)": 0.526, "ZBL": 0.5, "Kr–C": 0.56, "Molière": 0.591}, "formulas'_errors_in_%_of_r²SCAN's_area": {"ZBL": -4.9, "Kr–C": 6.6, "Molière": 12.4}, "nuclear_stopping": {"F on S": {"energy_in_the_laboratory_eV": 1593, "eV_Å²": {"r²SCAN": 391.0, "ZBL": 372.0}}, "S on F": {"energy_in_the_laboratory_eV": 2688, "eV_Å²": {"r²SCAN": 660.0, "ZBL": 628.0}}}}, {"energy_eV": 3000, "area_Å²": {"r²SCAN": 0.21, "LDA": 0.209, "PBE0": 0.209, "ωB97M-V": 0.21, "Hartree–Fock": 0.21, "MP2": 0.21, "CCSD(T)": 0.21, "ZBL": 0.197, "Kr–C": 0.215, "Molière": 0.211}, "formulas'_errors_in_%_of_r²SCAN's_area": {"ZBL": -5.9, "Kr–C": 2.4, "Molière": 0.9}, "nuclear_stopping": {"F on S": {"energy_in_the_laboratory_eV": 4778, "eV_Å²": {"r²SCAN": 468.0, "ZBL": 440.0}}, "S on F": {"energy_in_the_laboratory_eV": 8063, "eV_Å²": {"r²SCAN": 789.0, "ZBL": 743.0}}}}]}, "electronic_states": {"about": "In r²SCAN. The screening is the energy as a share of the bare nuclei's repulsion. The spin is the excess of electrons with one spin over those with the other, or 2S. Where S² is well over S(S + 1), the determinant mixes several spin states, and its spin needn't be the true ground state's. Other methods' spins are given where their lowest configuration's differs. A dipole is positive if the second atom's end is. The next configuration's energy is over the lowest's, and is given only where one that was run lies within 1 eV. It has to differ in its numbers of σ, π, δ or φ electrons, or of doubly filled orbitals.", "values": [{"distance_Å": 0.1, "screening": 0.517, "electrons": "13 σ, 12 π", "spin": 1, "S²": 0.75, "highest_filled_level_eV": -2.76, "dipole_D": 3.62, "starts_tried": 7}, {"distance_Å": 0.125, "screening": 0.454, "electrons": "13 σ, 12 π", "spin": 1, "S²": 0.75, "highest_filled_level_eV": -2.91, "dipole_D": 3.14, "starts_tried": 8}, {"distance_Å": 0.15, "screening": 0.402, "electrons": "13 σ, 12 π", "spin": 1, "S²": 0.75, "highest_filled_level_eV": -3.16, "dipole_D": 2.65, "starts_tried": 6}, {"distance_Å": 0.2, "screening": 0.319, "electrons": "13 σ, 12 π", "spin": 1, "S²": 0.75, "highest_filled_level_eV": -3.68, "dipole_D": 1.93, "starts_tried": 5}, {"distance_Å": 0.25, "screening": 0.252, "electrons": "13 σ, 12 π", "spin": 1, "S²": 0.75, "highest_filled_level_eV": -4.03, "dipole_D": 1.56, "starts_tried": 5}, {"distance_Å": 0.3, "screening": 0.2, "electrons": "13 σ, 12 π", "spin": 1, "S²": 0.75, "highest_filled_level_eV": -4.19, "dipole_D": 1.42, "starts_tried": 5}, {"distance_Å": 0.35, "screening": 0.161, "electrons": "13 σ, 12 π", "spin": 1, "S²": 0.75, "highest_filled_level_eV": -4.19, "dipole_D": 1.38, "starts_tried": 7}, {"distance_Å": 0.4, "screening": 0.132, "electrons": "13 σ, 12 π", "spin": 1, "S²": 0.75, "highest_filled_level_eV": -4.12, "dipole_D": 1.31, "starts_tried": 7}, {"distance_Å": 0.45, "screening": 0.111, "electrons": "13 σ, 12 π", "spin": 1, "S²": 0.75, "highest_filled_level_eV": -4.09, "dipole_D": 0.76, "starts_tried": 8}, {"distance_Å": 0.5, "screening": 0.0946, "electrons": "13 σ, 12 π", "spin": 1, "S²": 0.75, "highest_filled_level_eV": -4.35, "dipole_D": -1.25, "starts_tried": 6}, {"distance_Å": 0.6, "screening": 0.0688, "electrons": "14 σ, 11 π", "spin": 1, "S²": 0.76, "highest_filled_level_eV": -4.83, "dipole_D": -3.04, "starts_tried": 7}, {"distance_Å": 0.7, "screening": 0.0447, "electrons": "14 σ, 11 π", "spin": 1, "S²": 0.76, "highest_filled_level_eV": -3.75, "dipole_D": -3.8, "starts_tried": 9}, {"distance_Å": 0.8, "screening": 0.0276, "electrons": "14 σ, 11 π", "spin": 1, "S²": 0.76, "highest_filled_level_eV": -3.55, "dipole_D": -3.89, "starts_tried": 8}, {"distance_Å": 0.9, "screening": 0.0163, "electrons": "14 σ, 11 π", "spin": 1, "S²": 0.76, "highest_filled_level_eV": -3.6, "dipole_D": -3.61, "starts_tried": 8}, {"distance_Å": 1.0, "screening": 0.00898, "electrons": "14 σ, 11 π", "spin": 1, "S²": 0.76, "highest_filled_level_eV": -3.83, "dipole_D": -3.08, "starts_tried": 8}, {"distance_Å": 1.1, "screening": 0.00424, "electrons": "14 σ, 11 π", "spin": 1, "S²": 0.76, "highest_filled_level_eV": -4.17, "dipole_D": -2.43, "starts_tried": 7}, {"distance_Å": 1.2, "screening": 0.00119, "electrons": "14 σ, 11 π", "spin": 1, "S²": 0.76, "highest_filled_level_eV": -4.58, "dipole_D": -1.74, "starts_tried": 5}, {"distance_Å": 1.3, "screening": -0.000733, "electrons": "14 σ, 11 π", "spin": 1, "S²": 0.76, "highest_filled_level_eV": -5.0, "dipole_D": -1.09, "starts_tried": 5}, {"distance_Å": 1.4, "screening": -0.00191, "electrons": "14 σ, 11 π", "spin": 1, "S²": 0.76, "highest_filled_level_eV": -5.42, "dipole_D": -0.47, "starts_tried": 5}]}, "convergence_with_the_basis": [{"distance_Å": 0.2, "r²SCAN_eV": {"double_zeta": 3324.9, "triple_zeta": 3308.7, "quadruple_zeta": 3307.9}, "triple_over_quadruple_in_%": 0.0}, {"distance_Å": 0.6, "r²SCAN_eV": {"double_zeta": 240.2, "triple_zeta": 237.7, "quadruple_zeta": 237.5}, "triple_over_quadruple_in_%": 0.1}, {"distance_Å": 0.9, "r²SCAN_eV": {"double_zeta": 38.18, "triple_zeta": 37.59, "quadruple_zeta": 37.55}, "triple_over_quadruple_in_%": 0.1}, {"distance_Å": 1.2, "r²SCAN_eV": {"double_zeta": 2.405, "triple_zeta": 2.059, "quadruple_zeta": 2.038}, "triple_over_quadruple_in_%": 1.0}], "against_VASP": {"about": "How close VASP's PAW files can come. These are other runs than those above: r²SCAN without spin and with Fermi smearing of 0.3 eV, for the pair and its atoms, so that both codes treat spin and occupations alike. The values are free energies. VASP had its PBE-made files, a cubic box of 11 Å and the stated cutoff. Its error is against PySCF with all electrons, and includes those of its frozen cores, its overlapping spheres, its cutoff and its box, and that of PySCF's basis. The box's reached 3.5% in tests with Cs, at 3 eV. VASP's error is given as a percentage only where the all-electron repulsion is over 3 eV. A null is a run that didn't converge or finish, as VASP's may not where its spheres overlap far.", "values": [{"distance_Å": 0.6, "all_electrons_eV": 236.7, "VASP_eV": {"F and S at 400 eV": 195.8, "F_h_GW and S_h at 900 eV": 203.9}, "error_in_%": {"F and S at 400 eV": -17.3, "F_h_GW and S_h at 900 eV": -13.9}}, {"distance_Å": 0.7, "all_electrons_eV": 131.3, "VASP_eV": {"F and S at 400 eV": 107.7, "F_h_GW and S_h at 900 eV": 115.9}, "error_in_%": {"F and S at 400 eV": -18.0, "F_h_GW and S_h at 900 eV": -11.8}}, {"distance_Å": 0.8, "all_electrons_eV": 70.47, "VASP_eV": {"F and S at 400 eV": 57.19, "F_h_GW and S_h at 900 eV": 64.36}, "error_in_%": {"F and S at 400 eV": -18.8, "F_h_GW and S_h at 900 eV": -8.7}}, {"distance_Å": 0.9, "all_electrons_eV": 36.49, "VASP_eV": {"F and S at 400 eV": 29.15, "F_h_GW and S_h at 900 eV": 34.33}, "error_in_%": {"F and S at 400 eV": -20.1, "F_h_GW and S_h at 900 eV": -5.9}}, {"distance_Å": 1.0, "all_electrons_eV": 17.51, "VASP_eV": {"F and S at 400 eV": 13.8, "F_h_GW and S_h at 900 eV": 16.73}, "error_in_%": {"F and S at 400 eV": -21.2, "F_h_GW and S_h at 900 eV": -4.5}}, {"distance_Å": 1.1, "all_electrons_eV": 6.878, "VASP_eV": {"F and S at 400 eV": 5.265, "F_h_GW and S_h at 900 eV": 6.543}, "error_in_%": {"F and S at 400 eV": -23.5, "F_h_GW and S_h at 900 eV": -4.9}}, {"distance_Å": 1.2, "all_electrons_eV": 0.953, "VASP_eV": {"F and S at 400 eV": 0.38, "F_h_GW and S_h at 900 eV": 0.785}}, {"distance_Å": 1.3, "all_electrons_eV": -2.275, "VASP_eV": {"F and S at 400 eV": -2.431, "F_h_GW and S_h at 900 eV": -2.358}}, {"distance_Å": 1.4, "all_electrons_eV": -3.935, "VASP_eV": {"F and S at 400 eV": -3.968, "F_h_GW and S_h at 900 eV": -3.972}}, {"distance_Å": 1.5, "all_electrons_eV": -4.674, "VASP_eV": {"F and S at 400 eV": -4.682, "F_h_GW and S_h at 900 eV": -4.689}}, {"distance_Å": 1.6, "all_electrons_eV": -4.87, "VASP_eV": {"F and S at 400 eV": -4.875, "F_h_GW and S_h at 900 eV": -4.874}}, {"distance_Å": 1.8, "all_electrons_eV": -4.443, "VASP_eV": {"F and S at 400 eV": -4.444, "F_h_GW and S_h at 900 eV": -4.443}}]}, "run_times": ["a free atom's levels in PySCF, in r²SCAN and then Hartree–Fock, to choose its frozen core, 2 runs (1 atoms): 3 s each on 16 vCPUs (AMD EPYC).", "all-electron runs of a free atom in PySCF: a search of its configurations in r²SCAN, and then LDA, PBE0, ωB97M-V, Hartree–Fock, MP2 and CCSD(T), 2 runs (1 atoms): 5 to 21 s each on 16 vCPUs (AMD EPYC).", "all-electron runs of the pair at each distance in PySCF: a search of its configurations in r²SCAN, and then LDA, PBE0, ωB97M-V, Hartree–Fock, MP2 and CCSD(T) (2 atoms): 633 s on 16 vCPUs (AMD EPYC).", "a search of the pair's configurations, in all-electron Hartree–Fock in PySCF (2 atoms): 20 s on 16 vCPUs (AMD EPYC).", "all-electron r²SCAN single points without spin in PySCF, of the pair and its atoms (2 atoms): 31 s on 16 vCPUs (Intel Xeon)."]}